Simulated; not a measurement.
{"formula": "Sr3Pt2Sn3", "space_group": "Cmcm", "property": "Mössbauer parameters", "of": {"nucleus": "119Sn"}, "method": {"name": "r²SCAN", "program": "dft", "known_error": "In our tests its isomer shifts missed 27 measured ones by 0.12 mm/s on average, and its splittings were typically a quarter off, and too large for tin(II)."}, "notes": ["The parameters are for atoms at rest. Velocities are for the γ ray of 23.87 keV. The splitting has the sign of eQVzz, for the excited level's tabulated quadrupole moment Q of −132 mb (Stone, IAEA, INDC(NDS)-0833, 2021). A site's number counts its element's sites in the structure's order.", "The isomer shift is against CaSnO₃ or SnO₂, from the density at the nucleus by a straight line that is fitted to the measured shifts of 27 sites. How well it ranks similar crystals hasn't been tested.", "Spin–orbit coupling is left out, which can move the gradients at and beside Pt and Sn. In our tests it moved some heavy elements' by next to nothing, and Bi's in Bi₂Se₃ by over half."], "structure": {"cell": {"a": 4.695, "b": 11.563, "c": 16.105}, "sites": [["Sr", "4c", 0, 0.1389, 0.25], ["Sr", "8f", 0, 0.4274, 0.1106], ["Pt", "8f", 0, 0.287, 0.6044], ["Sn", "4c", 0, 0.8382, 0.25], ["Sn", "8f", 0, 0.1452, 0.0361]], "relaxed_in": "r²SCAN", "starting_structure": "a calculated one from the Alexandria database"}, "values": {"sites": {"Sn1": {"isomer_shift_mm_per_s": 1.87, "quadrupole_splitting_mm_per_s": -0.37, "Vzz_1e21_V_per_m2": 4.24, "asymmetry": 0.49, "Vzz_axis": "along c"}, "Sn2": {"isomer_shift_mm_per_s": 1.97, "quadrupole_splitting_mm_per_s": -1.3, "Vzz_1e21_V_per_m2": 15.0, "asymmetry": 0.52, "Vzz_axis": "at 76° to its shortest bond (to Pt)"}}, "mean_isomer_shift_mm_per_s": 1.94}, "ground_state": {"method": "r²SCAN", "program": "dft", "energy_above_hull_meV_per_atom": 25, "magnetic_order": "none"}, "notes_on_the_results": {"notes": ["At Sn1, a coarser mesh of k-points changes the quadrupole splitting by 0.03 mm/s.", "By Löwdin's projections, Sn1's valence shell holds 1.32 s and 3.09 p electrons, of which the p orbital along the axis of Vzz holds 0.97 electrons, and the two across it 1.06 each on average; Sn2's valence shell holds 1.40 s and 2.77 p electrons, of which the p orbital along the axis of Vzz holds 0.81 electrons, and the two across it 0.98 each on average. These counts move charge from anions to cations, so they compare only between sites with like neighbours, and to about 0.03 electron. In our tests an imbalance of under 0.2 electron followed the gradient poorly. In a few test crystals an s electron was worth about +3.6 mm/s of shift, and a p electron −0.4."]}, "run_times": {"this_property": ["r²SCAN single point with electric field gradients, 2 runs (16 atoms): 19 s (288 k-points) and 31 s (480 k-points) on 16 vCPUs (AMD EPYC).", "r²SCAN single point (16 atoms, 288 k-points): 34 s on 16 vCPUs (AMD EPYC).", "Together these used 22 vCPU-minutes."]}}